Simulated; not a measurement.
{"formula": "Al2O3", "space_group": "R-3c", "property": "a dopant's or impurity's charge states, levels and formation energy", "of": {"defect": "Sc on Al's site"}, "series": ["Guests on Al's site in Al2O3 (R-3c)", "Sc on Al's site in different crystals"], "results": {"r²SCAN": {"method": {"name": "r²SCAN supercell at one k-point, searched from several starting structures in PBEsol, corrected for its size, and set against HSE06's band edges, with the energies of the states that are stable or nearly so from a larger supercell of 190 atoms", "program": "VASP 6.6.1 for the supercells and the alignment of the band edges, and our DFT code for the host's permittivities, gap in HSE06 and competing phases, with our own scripts for the search, the relaxations and the size correction", "known_error": "As it's run here, against 16 measured levels of s and p elements on a site (12 in Si or Ge), this method was 0.09 eV off on average, or 7% of the gap (34% at worst), where guessing mid-gap is 31% off. That passed our mark. It gave no value for 2 more. The tests of the method as it's run here weren't blind: the calculation, and our rules for which values count, were refined after results on those cases had been seen, though nothing was fitted to them. Formation energies were checked only for 8 interstitial 3d metals in Si, and were 0.43 eV (16%) from measured ones on average, and mostly too low.", "formation_energies": "They are VASP's, all lowered by 0.17 eV, which is our DFT code's difference from it on single points at a charge of 0, each with its own elements. That is because VASP's PAW files here are lighter."}, "values": {"host_band_gap_in_HSE06_eV": 8.11, "stable_charges": [0, -1], "transition_levels": [{"charges": "0/-1", "above_valence_band_eV": 7.78, "below_conduction_band_eV": 0.33}], "formation_energy_with_fermi_level_at_valence_band_top_eV": {"0": 1.05, "-1": 8.83, "-2": 17.2, "-3": 26.05}, "formation_energy_with_fermi_level_in_mid_gap_eV": 1.05, "growth_for_these_energies": {"favours_the_defect": "most", "chemical_potentials_from_elements_at_0_K_eV": {"Sc": -1.53, "Al": -0.14}, "in_equilibrium_with": ["solid Sc₃AlO₆ from Alexandria"]}, "unpaired_electrons": {"0": 0, "-1": 1}}, "bader_charges": {"method": "Bader's partition of r²SCAN's density in our DFT code, on VASP's structures and spins, in units of e. They are usually much smaller than formal charges.", "by_the_cell's_charge": {"0": {"guest": 2.08, "atom_that_it_replaces": 2.6, "nearest_neighbours": [{"element": "O", "count": 6, "mean_charge": -1.65, "in_the_perfect_crystal": -1.73}]}, "−1": {"guest": 1.56, "atom_that_it_replaces": 2.6, "nearest_neighbours": [{"element": "O", "count": 6, "mean_charge": -1.69, "in_the_perfect_crystal": -1.73}]}}}, "second_code": {"method": "Our DFT code repeated the stable states in r²SCAN as single points on VASP's structures and spins, with its own PAW files and its own energies of the elements. It then searched each for a lower electronic state, with the spin free and the atoms held. The structures, the band edges, any change in a larger supercell and any hydrogen-like estimate are taken from the first calculation, so those aren't checked. For a localised carrier only the closed shell at its structure was repeated, since its energy is taken from that.", "levels_above_valence_band": {"(0/−1)": {"VASP_eV": 7.78, "dft_eV": 7.78, "difference_as_percent_of_the_gap": 0.0}}, "formation_energy_from_the_elements_in_mid_gap": {"dft_eV": -0.34, "difference_as_percent": -97.1}, "search_by_charge": {"0": "It found no state more than 0.05 eV lower.", "−1": "It found no state more than 0.05 eV lower."}}, "g0w0": {"method": "Our DFT code ran G₀W₀ from r²SCAN, without spin–orbit coupling, on the host's own cell, with a k-mesh of 3×3×3, and on the defect's closed shells, with the supercell's 80 sites and one k-point. A closed shell's quasiparticle gives the level with the atoms held, and our own code corrects that for the cell's size, taking its charge as a point. VASP's energy of the relaxation that follows is added where an electron leaves, and subtracted where one arrives. A level that takes several electrons at once is the mean of its steps. These levels weren't converged in the cell's size or checked against measurements, and a d or f level can depend strongly on the functional from which G₀W₀ starts.", "host's_gap_eV": 9.68, "levels": {"(0/−1)": {"r²SCAN's_level_as_percent_of_HSE06's_gap": 96, "doubt": "Our DFT code warned of this quasiparticle, or it mixes several of r²SCAN's orbitals.", "G₀W₀'s_level_above_its_valence_band_eV": 8.44, "as_percent_of_its_gap": 87, "steps": [{"from_charge": 0, "to_charge": -1, "G₀W₀'s_level_with_the_atoms_held_eV": 9.56, "r²SCAN's_relaxation_energy_eV": 1.07, "change_in_a_larger_supercell_eV": -0.05}]}}}}, "HSE06": {"method": {"name": "HSE06 supercell at one k-point, with the atoms relaxed from where r²SCAN left them after a search in PBEsol, and corrected for its size, with r²SCAN's changes of energy in a larger supercell of 190 atoms", "program": "Our DFT code, after the semilocal runs in VASP 6.6.1, with our own scripts for the search, the relaxations and the size correction", "known_error": "As it's run here, against 18 measured levels of s and p elements on a site (13 in Si or Ge), this method was 0.08 eV off on average, or 9% of the gap (36% at worst), and mostly too high, where guessing mid-gap is 32% off. That passed our mark. The tests of the method as it's run here weren't blind: the calculation, and our rules for which values count, were refined after results on those cases had been seen, though nothing was fitted to them."}, "values": {"stable_charges": null, "transition_levels": null}}, "DD-RSH-CAM": {"method": {"name": "DD-RSH-CAM supercell at one k-point, with the atoms relaxed from where r²SCAN left them after a search in PBEsol, and corrected for its size, with r²SCAN's changes of energy in a larger supercell of 190 atoms", "program": "Our DFT code, after the semilocal runs in VASP 6.6.1, with our own scripts for the search, the relaxations and the size correction", "known_error": "As it's run here, against 16 measured levels of s and p elements on a site (13 in Si or Ge), this method was 0.10 eV off on average, or 10% of the gap (42% at worst), and mostly too high, where guessing mid-gap is 31% off. That passed our mark. It gave no value for 2 more. The tests of the method as it's run here weren't blind: the calculation, and our rules for which values count, were refined after results on those cases had been seen, though nothing was fitted to them."}, "values": {"host_band_gap_eV": 9.99, "stable_charges": null, "transition_levels": [{"charges": "+1/0", "above_valence_band_eV": null, "below_conduction_band_eV": null}, {"charges": "0/-1", "above_valence_band_eV": 9.01, "below_conduction_band_eV": 0.98}, {"charges": "-1/-2", "above_valence_band_eV": 9.64, "below_conduction_band_eV": 0.35}, {"charges": "-2/-4", "above_valence_band_eV": 9.89, "below_conduction_band_eV": 0.1}]}}}, "formation_energy_from_the_elements_in_mid_gap": {"about": "The guest comes from its element at 0 K, and any atom that it replaces returns to its own, so no compound limits their chemical potentials. The Fermi level is in the middle of HSE06's gap, and each method has its own lowest charge there. The elements have r²SCAN's structures and magnetic orders in each method, but for weak moments and moves worth under 0.05 eV, and any change that r²SCAN found in a larger supercell is added in each. Unless it's noted otherwise, the r²SCAN and rev-vdW-DF2 values are VASP's, shifted by our DFT code's difference from it on single points in r²SCAN. The HSE06 value comes from the same code and supercells as its levels, with no dispersion forces. The rev-vdW-DF2 value comes from single points in VASP on r²SCAN's structures and spins, at each charge within 0.5 eV of the lowest in r²SCAN. HSE06's and rev-vdW-DF2's formation energies haven't been checked against measurements.", "r²SCAN": {"program": "VASP, shifted towards our DFT code", "charge": 0, "energy_eV": -0.34}, "HSE06": {"no_value": "It isn't settled in this method."}, "rev-vdW-DF2": {"program": "VASP, shifted towards our DFT code", "charge": 0, "energy_eV": -0.22}, "agreement": {"on_the_sign": "they agree", "spread_eV": 0.12, "spread_as_percent_of_the_mean_size": 43}}, "explaining_quantities": {"about": "These are for the first supercell, and the charges that came out stable, except those whose energy is only an estimate. Each functional relaxes from the last one's structure, and stops once it's predicted to gain under 8 meV more (16 in r²SCAN, after its first step), so distances may be a few hundredths of an Å off its own minimum, or still the last one's. One k-point can split bonds that should be equal, by as much as 6% for a soft centre in a narrow gap, and so a splitting of that size doesn't show a real distortion. A guest's move off its site may be false too. Orbitals are Kohn–Sham ones at the supercell's one k-point, which misses the band edges, and count from that functional's own valence-band top with no correction for the cell's charge, so they aren't transition levels. The nearest atoms needn't all be bonded.", "host_band_edges_on_r²SCAN's_structure_with_the_mean_potentials_aligned": {"r²SCAN": {"valence_band_top_eV": 0.0, "conduction_band_bottom_eV": 7.15}, "HSE06": {"valence_band_top_eV": -0.88, "conduction_band_bottom_eV": 7.23}}, "host_static_permittivity_in_r²SCAN_principal_values": [9.4, 9.4, 11.4], "r²SCAN": {"moments_and_shares": "within VASP's atomic spheres", "nearest_atoms_of_the_replaced_atom_Å": {"O": [1.86, 1.86, 1.86, 1.97, 1.97, 1.97]}, "by_charge": {"+1": {"is_settled": false, "nearest_atoms_Å": {"O": [1.97, 1.98, 2.04, 2.12, 2.12, 2.14]}, "guest_off_its_site_Å": 0.13, "largest_move_of_a_host_atom_Å": 0.28, "percent_of_the_trapped_carrier_on_the_guest": 1}, "0": {"nearest_atoms_Å": {"O": [1.98, 1.98, 1.98, 2.13, 2.13, 2.13]}, "guest_off_its_site_Å": 0.11, "largest_move_of_a_host_atom_Å": 0.18, "the_cell's_moment_μB": 0, "highest_filled_orbital": {"eV": -0.03, "percent_on_the_guest": 1}, "lowest_empty_orbital": {"eV": 6.44, "percent_on_the_guest": 91}}, "-1": {"nearest_atoms_Å": {"O": [2.04, 2.04, 2.05, 2.21, 2.21, 2.21]}, "guest_off_its_site_Å": 0.18, "largest_move_of_a_host_atom_Å": 0.27, "the_cell's_moment_μB": 1, "moment_on_the_guest_μB": 0.71, "highest_filled_orbital": {"eV": 6.91, "percent_on_the_guest": 86}, "lowest_empty_orbital": {"eV": 7.84, "percent_on_the_guest": 89}}}}, "HSE06": {"moments_and_shares": "Hirshfeld's and Voronoi's, in our DFT code", "nearest_atoms_of_the_replaced_atom_Å": {"O": [1.86, 1.86, 1.86, 1.97, 1.97, 1.97]}, "by_charge": {"0": {"is_settled": false, "nearest_atoms_Å": {"O": [1.97, 1.97, 1.97, 2.12, 2.12, 2.12]}, "guest_off_its_site_Å": 0.1, "largest_move_of_a_host_atom_Å": 0.16, "the_cell's_moment_μB": 0, "highest_filled_orbital": {"eV": -0.06, "percent_on_the_guest": 1}, "lowest_empty_orbital": {"eV": 7.98, "percent_on_the_guest": 71}}, "-1": {"is_settled": false, "nearest_atoms_Å": {"O": [2.03, 2.04, 2.05, 2.18, 2.18, 2.19]}, "guest_off_its_site_Å": 0.13, "largest_move_of_a_host_atom_Å": 0.25, "the_cell's_moment_μB": 1, "moment_on_the_guest_μB": 0.7, "highest_filled_orbital": {"eV": 7.2, "percent_on_the_guest": 69}, "lowest_empty_orbital": {"eV": 9.16, "percent_on_the_guest": 2}}}}, "DD-RSH-CAM": {"moments_and_shares": "Hirshfeld's and Voronoi's, in our DFT code", "nearest_atoms_of_the_replaced_atom_Å": {"O": [1.86, 1.86, 1.86, 1.97, 1.97, 1.97]}, "by_charge": {"+2": {"is_settled": false, "nearest_atoms_Å": {"O": [1.9, 1.98, 1.98, 1.99, 2.13, 2.19]}, "guest_off_its_site_Å": 0.26, "largest_move_of_a_host_atom_Å": 0.88, "the_cell's_moment_μB": 0, "highest_filled_orbital": {"eV": -0.19, "percent_on_the_guest": 0}, "lowest_empty_orbital": {"eV": 8.09, "percent_on_the_guest": 4}}, "+1": {"is_settled": false, "nearest_atoms_Å": {"O": [1.97, 1.98, 2.04, 2.11, 2.11, 2.12]}, "guest_off_its_site_Å": 0.11, "largest_move_of_a_host_atom_Å": 0.27, "the_cell's_moment_μB": 1, "moment_on_the_guest_μB": 0.0, "highest_filled_orbital": {"eV": -0.12, "percent_on_the_guest": 0}, "lowest_empty_orbital": {"eV": 4.45, "percent_on_the_guest": 0}}, "0": {"is_settled": false, "nearest_atoms_Å": {"O": [1.98, 1.98, 1.98, 2.11, 2.11, 2.11]}, "guest_off_its_site_Å": 0.1, "largest_move_of_a_host_atom_Å": 0.16, "the_cell's_moment_μB": 0, "highest_filled_orbital": {"eV": -0.09, "percent_on_the_guest": 0}, "lowest_empty_orbital": {"eV": 10.42, "percent_on_the_guest": 67}}, "-1": {"is_settled": false, "nearest_atoms_Å": {"O": [2.04, 2.05, 2.07, 2.17, 2.18, 2.18]}, "guest_off_its_site_Å": 0.11, "largest_move_of_a_host_atom_Å": 0.25, "the_cell's_moment_μB": 1, "moment_on_the_guest_μB": 0.73, "highest_filled_orbital": {"eV": 7.41, "percent_on_the_guest": 72}, "lowest_empty_orbital": {"eV": 11.12, "percent_on_the_guest": 1}}, "-2": {"is_settled": false, "nearest_atoms_Å": {"O": [2.03, 2.03, 2.03, 2.23, 2.23, 2.23]}, "guest_off_its_site_Å": 0.25, "largest_move_of_a_host_atom_Å": 1.02, "the_cell's_moment_μB": 0, "highest_filled_orbital": {"eV": 6.46, "percent_on_the_guest": 31}, "lowest_empty_orbital": {"eV": 10.94, "percent_on_the_guest": 7}}, "-4": {"is_settled": false, "nearest_atoms_Å": {"O": [1.98, 2.12, 2.13, 2.17, 2.17, 2.3]}, "guest_off_its_site_Å": 0.29, "largest_move_of_a_host_atom_Å": 1.34, "the_cell's_moment_μB": 0, "highest_filled_orbital": {"eV": 6.72}, "lowest_empty_orbital": {"eV": 10.95, "percent_on_the_guest": 14}}}}}, "structure": {"host": {"relaxed_in": "r²SCAN", "relaxed_by": "our DFT code", "cell": {"a": 4.759, "c": 12.996}, "sites": [["Al", "12c", 0, 0, 0.1481], ["O", "18e", 0.3064, 0, 0.25]], "starting_structure": "a measured one from the Crystallography Open Database"}, "defect_in_r²SCAN": {"supercell_vectors_Å": [[-4.759, -8.244, 0.0], [-9.519, 0.0, 0.0], [-4.759, -2.748, -8.664]], "the_16_nearest_atoms_from_the_guest_by_charge_Å": {"+1, not settled": [["O", -1.82, 0.09, -0.75], ["O", 0.8, -1.65, -0.76], ["O", 1.1, 1.54, -0.76], ["O", -0.79, 1.27, 1.5], ["O", 1.49, 0.01, 1.51], ["O", -0.73, -1.35, 1.49], ["Al", -0.01, -0.03, 2.77], ["Al", 2.39, 1.37, 0.67], ["Al", -2.43, 1.36, 0.62], ["Al", 0.01, -2.8, 0.6], ["O", -1.64, 2.6, -0.72], ["O", 3.08, 0.11, -0.74], ["O", -1.47, -2.75, -0.7], ["Al", 0.0, 2.78, -1.58], ["Al", 2.41, -1.45, -1.58], ["Al", -2.43, -1.42, -1.58]], "0": [["O", 0.81, -1.63, -0.77], ["O", 1.01, 1.52, -0.77], ["O", -1.82, 0.12, -0.77], ["O", 1.51, 0.04, 1.5], ["O", -0.73, -1.33, 1.5], ["O", -0.79, 1.29, 1.5], ["Al", 0.0, 0.0, 2.76], ["Al", 0.01, -2.79, 0.61], ["Al", 2.41, 1.4, 0.61], ["Al", -2.42, 1.39, 0.61], ["O", -1.45, -2.74, -0.72], ["O", 3.1, 0.12, -0.72], ["O", -1.65, 2.63, -0.72], ["Al", 2.42, -1.39, -1.59], ["Al", -2.42, -1.4, -1.59], ["Al", 0.0, 2.79, -1.6]], "-1": [["O", -1.91, 0.13, -0.7], ["O", 0.85, -1.72, -0.7], ["O", 1.07, 1.6, -0.7], ["O", 1.56, 0.04, 1.57], ["O", -0.74, -1.37, 1.57], ["O", -0.81, 1.33, 1.57], ["Al", 0.0, 0.0, 2.73], ["Al", 0.02, -2.77, 0.67], ["Al", -2.41, 1.38, 0.67], ["Al", 2.4, 1.41, 0.67], ["O", -1.46, -2.74, -0.67], ["Al", -2.41, -1.39, -1.53], ["Al", 2.41, -1.39, -1.53], ["O", 3.1, 0.12, -0.67], ["O", -1.64, 2.64, -0.67], ["Al", 0.01, 2.79, -1.53]]}}}, "notes": {"on all the methods": ["Charges from +2 to −4 were calculated, in a supercell of 80 atoms whose images lie 9.5 Å apart. There, at one mean-value k-point, away from Γ, VASP relaxed 50 defect structures with PBEsol, and then, with r²SCAN, the best at each charge that the defect held. A relaxation stops, often at its first step in the second functional, once it is predicted to gain under 4 meV more in the first or 8 meV in the second (16 after its first step), and that gain is counted. One that runs out of steps may have up to 50 meV left. The size correction (after Kumagai and Oba) uses a static permittivity of 9.4 to 11.4 by axis. Of the structures in PBEsol, 12 began from random distortions, at charges of 0, −1 and −2. Where PBEsol left other forms near the best there, the lowest few were relaxed in r²SCAN too. That stage found no clearly lower state that is counted.", "An electron that might trap itself beside it wasn't sought.", "Every value leaves out spin–orbit coupling, which in r²SCAN hardly changes the host's gap.", "The host was relaxed with its symmetry kept. On a coarser k-mesh that both codes took, VASP's gap with the supercell's PAW files differs from our DFT code's in HSE06 by −0.025 eV (−0.3%), and in DD-RSH-CAM by −0.117 eV (−1.2%). The conduction-band bottom is set by our DFT code's gap, so depths below it from VASP's cells would change by as much against VASP's own.", "DD-RSH-CAM's share of exact exchange comes from the electronic permittivity in r²SCAN, and wasn't made self-consistent. Fitted to the screening in the random-phase approximation on r²SCAN's bands, its inverse range is 1.56 Å⁻¹.", "The search can still miss a lower structure. In 91 settled defects of a random sample, twelve further random starting structures at each charge that they held lowered the least energy at some Fermi level by over 0.1 eV in 11, in r²SCAN's first supercell. The median of those falls was 0.4 eV (17% of the gap), and the largest 1.9 eV. Counting unstable charges too, 27 of 424 states fell by over 0.1 eV. This record's values include no such further random structures.", "To scale any error here, 0.1 eV is 1.2% of this crystal's gap in HSE06. The tests and other runs of ours that the methods' notes cite mostly used earlier builds of the programs."], "on r²SCAN": ["Aligned by the mean electrostatic potential, HSE06's valence-band top lies 0.88 eV below r²SCAN's, and its conduction-band bottom 0.07 eV above r²SCAN's, whose gap is 7.15 eV with the supercell's settings. Unless it is said below, a deep level stays put while those edges move, so its depth changes by that edge's shift.", "With r²SCAN, VASP also relaxed the states that are stable or nearly so in a larger supercell, of 190 atoms whose images lie 12.7 Å apart, and corrected them likewise. That changed their energies by +0.04 eV at +1 with the hole trapped, −0.03 eV at 0, −0.08 eV at −1 and +0.04 eV at −2. The results include those changes, while the structures and the relaxation that follows a capture are the first cell's. Any other charge takes the change of the nearest one that was repeated without a trapped carrier. Counting from the valence-band top, the first cell alone gave (+1/0) at 1.00 eV; (0/−1) at 7.82 eV. Not all of that is settled.", "At a charge of 0, it has 6 O at 1.98 to 2.13 Å, where Al had 6 O at 1.86 to 1.97 Å. At a charge of −1, with one unpaired electron and 91% of the atoms' spin on one Sc, it has 6 O at 2.04 to 2.21 Å, where Al had 6 O at 1.86 to 1.97 Å. At a charge of +1 the defect has the localised hole. 69% of its orbital is on one O, with 19% in all on two more O nearby. The first O's 4 bonds to Al, of 1.83 to 1.99 Å, lengthen by between 0.02 and 0.37 Å. The O moves 0.23 Å relative to those neighbours.", "At a charge of −2 it or the atoms near it can rearrange, but the best such structure that was found misses being stable by 0.26 eV where it comes nearest: it has 6 O at 2.04 to 2.25 Å, where Al had 6 O at 1.86 to 1.97 Å, and lies 0.3 Å off the site, and one Al atom has moved 1.0 Å towards the defect's site.", "The following capture's numbers are only for information, and aren't settled, since the energy of one of its two charges isn't. At a charge of +1 the defect can capture an electron from the conduction-band bottom, which frees 7.18 eV. The atoms then move, by 1.7 amu^½ Å in mass-weighted distance, and give 1.57 eV to phonons, so the emission peaks at 5.61 eV. Of that relaxation, 0.47 eV is the correction for the cell's size, mostly for the ions' polarisation beyond it. The motion and its forces are only those within the cell. By the forces that set off that motion, the phonons' mean energy is 74 meV, and so the Huang–Rhys factor is 21. That makes the band 0.80 eV wide at half its height in the cold, and 0.85 eV at 300 K. The two states' parabolas cross 5.0 eV up, which is the classical barrier to capture without light. Any error in HSE06's gap passes into these energies.", "Where Sc has a partly filled d or f shell, its levels are less sure, since r²SCAN misplaces such a shell.", "A hole traps itself beside it by 0.94 eV, and in the perfect crystal by 0.80 eV, so the defect hardly binds it, and the energy and levels at a charge of +1 aren't counted.", "These numbers aren't settled, and are only for information. With the Fermi level at the valence-band top, the formation energy came out at 1.32 eV at a charge of +2 and 0.12 eV at +1. A localised carrier's energy is from an orbital of the distorted cell without it, and moves with its band edge from r²SCAN to HSE06. Counted from the valence-band top, the runs put the level (+1/0) at 0.94 eV.", "With the Fermi level at the valence-band top, the formation energy is 34.66 eV at a charge of −4. By these runs that charge is never stable, and in a larger cell the defect may not keep it.", "O₂ is taken as no richer than at 1000 K and 1 bar, and all else is at 0 K.", "HSE06 often makes so wide a gap too narrow, by a few tenths of an eV or, in the widest, by over 2 eV, so levels may lie further from one edge or both than is given, and one just inside the true gap may be missed. The edges' error also passes into the formation energies of charged states, and of those with a shallow or localised carrier.", "The chemical potentials rest on energies at 0 K in r²SCAN, by our DFT code, of the elements, the host and any competing phases, each relaxed within its symmetry and searched for lower magnetic states in small cells. Those phases were picked from lists of known and predicted crystals by earlier calculations and learned potentials' estimates, so one may have been missed. Unmeasured cells that seem to be only the host with a little of the guest weren't counted.", "The formation energy depends only on the difference between the two chemical potentials, and other pairs may give the same.", "The potentials depend on a compound of which our lists have no measured structure. If it isn't really so stable, the defect would usually cost less.", "Only the nearest neighbours are listed, so longer bonds may be left out."], "on HSE06": ["Our DFT code then relaxed the perfect cell and seven of the defect's structures in HSE06, on the same lattice. The perfect cell's atoms hardly moved. The valence-band top and the gap of 8.12 eV are HSE06's by our DFT code for the crystal's own cell, whose atoms were relaxed likewise, but on a k-mesh and with its symmetry kept. That widened the gap by 0.01 eV.", "At each structure's end our DFT code searched for a lower electronic state, with the net spin free. The atoms were held in that search, so it can miss a state that is lower only once they have moved. For the states that count it found none more than 0.03 eV lower.", "With r²SCAN, VASP also relaxed the states that are stable or nearly so in a larger supercell, of 190 atoms whose images lie 12.7 Å apart, and corrected them likewise. That changed their energies by +0.04 eV at +1, −0.03 eV at 0, −0.08 eV at −1 and +0.04 eV at −2. HSE06 wasn't run in that cell, and its energies at those charges are given the same changes. Any other charge takes the change of the nearest one that was repeated without a trapped carrier. Where its own hole is spread and not trapped, that state takes the change of the one without it.", "Its levels in HSE06 aren't settled, since the study in r²SCAN, with self-interaction taken out, traps a hole on it, and the hybrid binds it less than that study does, and by under 0.6 eV if at all, starting from a structure from that study.", "Counting from the valence-band top, the study from r²SCAN's energies, in HSE06's gap of 8.11 eV on r²SCAN's structure, has (+1/0) at 0.93 eV; (0/−1) at 7.78 eV. That study's energy at a charge of +1 isn't plain r²SCAN's, whose self-interaction tends to spread a carrier. The trapped hole's energy is taken from its orbital, as calculated in the same structure without that carrier. Not all of that study's levels are settled.", "These further numbers aren't settled. By HSE06's own states, at +2, +1, 0, −1, −2, −3 and −4, (+1/0) lies 0.14 eV above the valence-band top, and (0/−1) lies 0.45 eV below the conduction-band bottom."], "on DD-RSH-CAM": ["Our DFT code then relaxed the perfect cell and seven of the defect's structures in DD-RSH-CAM, on the same lattice. The perfect cell's atoms hardly moved. The valence-band top and the gap of 9.99 eV are DD-RSH-CAM's by our DFT code for the crystal's own cell, whose atoms were relaxed likewise, but on a k-mesh and with its symmetry kept. That widened the gap by 0.01 eV. DD-RSH-CAM's share of exact exchange falls from 100% at short range to 32% at long range, which is the inverse of the crystal's electronic permittivity, and is half way between at 0.3 Å.", "The study in r²SCAN has these doubts. A hole traps itself beside it by 0.94 eV, and in the perfect crystal by 0.80 eV, so the defect hardly binds it, and the energy and levels at a charge of +1 aren't counted. The hybrid started only from its structures, so a level beside a charge of +1 isn't settled here either.", "At a charge of +2, some of the holes are in a bond between the host's own O atoms. In DD-RSH-CAM the lowest such bond that we found in the perfect crystal, calculated likewise, has its own level (+2/0) 1.26 eV above the valence-band top. The defect's state in DD-RSH-CAM lies 0.26 eV higher than it would with such holes in such bonds far away (by that bond's energy in the first supercell), so they are taken as the host's, and that method counts no charge from +2 up. Whether a charge more positive than +1 is stable isn't known.", "At each structure's end our DFT code searched for a lower electronic state, with the net spin free. The atoms were held in that search, so it can miss a state that is lower only once they have moved. For the states that count it found none more than 0.03 eV lower.", "With r²SCAN, VASP also relaxed the states that are stable or nearly so in a larger supercell, of 190 atoms whose images lie 12.7 Å apart, and corrected them likewise. That changed their energies by +0.04 eV at +1, −0.03 eV at 0, −0.08 eV at −1 and +0.04 eV at −2. DD-RSH-CAM wasn't run in that cell, and its energies at those charges are given the same changes. Any other charge takes the change of the nearest one that was repeated without a trapped carrier. Where its own hole is spread and not trapped, that state takes the change of the one without it.", "As the Fermi level rises through the gap, the defect's charge seems to go from +2 to +1, then 0, then −1, then −2, then −4. (+2/+1) isn't settled, and came out 0.81 eV above the valence-band top and 9.18 eV below the conduction-band bottom. (+1/0) isn't settled, and came out 1.52 eV above the valence-band top and 8.47 eV below the conduction-band bottom. (0/−1) lies 9.01 eV above the valence-band top and 0.98 eV below the conduction-band bottom. (−1/−2) lies 9.64 eV above the valence-band top and 0.35 eV below the conduction-band bottom. (−2/−4) lies 9.89 eV above the valence-band top and 0.10 eV below the conduction-band bottom. It takes more than one electron at once (negative U), and there the charge −3 lies 0.21 eV higher.", "Counting from the valence-band top, the study from r²SCAN's energies, in HSE06's gap of 8.1 eV, has (+1/0) at 0.93 eV; (0/−1) at 7.78 eV. That puts (+1/0) 7.18 eV and (0/−1) 0.33 eV below HSE06's conduction-band bottom. That study's energy at a charge of +1 isn't plain r²SCAN's, whose self-interaction tends to spread a carrier. The trapped hole's energy is taken from its orbital, as calculated in the same structure without that carrier. Not all of that study's levels are settled.", "At a charge of 0, it has 6 O at 1.98 to 2.11 Å, where Al had 6 O at 1.86 to 1.97 Å. At a charge of +1, with one unpaired electron and 78% of the atoms' spin on one O, it has 6 O at 1.97 to 2.12 Å, where Al had 6 O at 1.86 to 1.97 Å. At a charge of −1, with one unpaired electron and 73% of the atoms' spin on one Sc, it has 6 O at 2.04 to 2.18 Å, where Al had 6 O at 1.86 to 1.97 Å. At a charge of +2, it has 6 O at 1.90 to 2.19 Å, where Al had 6 O at 1.86 to 1.97 Å, and lies 0.3 Å off the site, and one O atom has moved 0.9 Å off its site, and two O have formed a bond of 1.44 Å. At a charge of −2, it has 6 O at 2.03 to 2.23 Å, where Al had 6 O at 1.86 to 1.97 Å, and one Al atom has moved 1.0 Å towards the defect's site.", "The defect's own relaxation in DD-RSH-CAM gained 0.11 eV at +2, 0.04 eV at +1, 0.02 eV at 0, 0.05 eV at −1, 0.04 eV at −2, 0.03 eV at −3 and 0.13 eV at −4. With self-interaction taken out, the study in r²SCAN traps a hole 0.93 eV from the valence-band top, at a charge of +1. Methods can differ by half an eV or more on such a carrier, even on one structure.", "The following capture's numbers are only for information, and aren't settled, since its level isn't. At a charge of +1 the defect can capture an electron from the conduction-band bottom, which frees 8.47 eV. The atoms then move, by 2.0 amu^½ Å in mass-weighted distance, and give 1.85 eV to phonons, so the emission peaks at 6.62 eV. Of that relaxation, 0.42 eV is the correction for the cell's size, mostly for the ions' polarisation beyond it. The motion and its forces are only those within the cell. By the forces that set off that motion, the phonons' mean energy is 73 meV, and so the Huang–Rhys factor is 25. That makes the band 0.87 eV wide at half its height in the cold, and 0.92 eV at 300 K. The two states' parabolas cross 5.9 eV up, which is the classical barrier to capture without light. Any error in DD-RSH-CAM's gap passes into these energies.", "Where Sc has a partly filled d or f shell, its levels are less sure, since its starting structures and spins come from semilocal functionals, and a hybrid too can misplace such a shell. That near the conduction-band bottom, and at so high a charge, (−2/−4) may not lie in the gap at all, given the error of the correction for the cell's size.", "In our tests on oxides of Zn, Cd or main-group metals, DD-RSH-CAM's gap was usually wider than the measured one, in nine of them by 0.7 eV on average. So this gap may be too wide, and levels may lie nearer one edge or both than is given.", "The search can miss holes that are trapped on separate anions, and the hybrid was given a further start for them only where its notes say so, on one choice of atoms. So a state with several holes may lie lower than any here, by some tenths of an eV or more, which would move or add levels on the valence band's side.", "This Sc has no valence electron left to give once the defect's charge is 0, so at +2 the further holes are on the host's atoms.", "Only the nearest neighbours are listed, so longer bonds may be left out."]}, "run_times": ["HSE06 single point, with a search for lower states, in our DFT code (80 atoms): 145 s on 8 vCPUs (AMD EPYC).", "HSE06 relaxation, with a search for lower states, in our DFT code, 8 runs (80 atoms): 60 to 940 s each on 8 vCPUs (AMD EPYC, Intel Xeon).", "HSE06 band edges of the host in our DFT code (10 atoms): 10 s on 16 vCPUs (AMD EPYC).", "HSE06 relaxation of the host's own cell in our DFT code (10 atoms): 27 s on 8 vCPUs (Intel Xeon).", "HSE06 band edges of the host in our DFT code (10 atoms): 23 s on 8 vCPUs (AMD EPYC).", "DD-RSH-CAM single point, with a search for lower states, in our DFT code (80 atoms): 190 s on 8 vCPUs (AMD EPYC).", "DD-RSH-CAM relaxation, with a search for lower states, in our DFT code, 8 runs (80 atoms): 142 to 2,566 s each on 8 vCPUs (AMD EPYC, Intel Xeon).", "DD-RSH-CAM band edges of the host in our DFT code (10 atoms): 16 s on 16 vCPUs (AMD EPYC).", "DD-RSH-CAM relaxation of the host's own cell in our DFT code (10 atoms): 128 s on 8 vCPUs (Intel Xeon).", "DD-RSH-CAM band edges of the host in our DFT code (10 atoms): 110 s on 8 vCPUs (Intel Xeon).", "DD-RSH-CAM single point, with a search for lower states, in our DFT code (80 atoms): 12 s on one H200.", "r²SCAN single point, with a search for lower states, in our DFT code, 4 runs (80 atoms): 24 to 85 s each on 8 vCPUs (AMD EPYC, Intel Xeon).", "r²SCAN single point of a reference in our DFT code, 2 runs (1 to 2 atoms): 3 to 11 s each on 8 vCPUs (AMD EPYC).", "G₀W₀ of the host in our DFT code (10 atoms): 29 s on 16 vCPUs (Intel Xeon).", "G₀W₀ of a doped supercell in our DFT code (80 atoms): 37 s on 16 vCPUs (Intel Xeon)."]}